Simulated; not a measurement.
{"material": "amorphous N₅₅Si₄₅ at 3.016 g/cm³", "nominal_atomic_percent": {"N": 55.0, "Si": 45.0}, "how_its_cells_were_made": "Learned potentials (NEPs) cooled 6 melts of about 100 atoms (starting temperature 4800 to 5700 K) at 130 to 160 K/ps, at the stated density. Of several coolings of each, the amorphous one of lowest energy was annealed by the learned potential PET-MAD. The amorphous ones were 6 from NEP89. VASP, in r²SCAN+rVV10 without spin, then relaxed each glass's atoms at 0 K. Springs hindered gas molecules from forming while it was hot. The density is an input. So fast a quench leaves far more dangling bonds than a real film has, and the composition may really crystallise or unmix.", "cell": "Number 3 of 6. One cell's values scatter about the glass's.", "atoms_in_the_cell": {"N": 54, "Si": 44}, "structure": {"method": "A learned potential's quench, last relaxed in r²SCAN+rVV10 by our DFT code.", "cubic_cell_side_angstrom": 10.313, "positions_angstrom": {"N": [[5.53, 8.06, 5.74], [8.59, 4.89, 8.94], [0.68, 5.9, 8.05], [7.61, 3.28, 0.63], [4.34, 9.48, 7.74], [1.86, 8.73, 8.38], [4.94, 2.62, 0.86], [6.87, 8.89, 9.82], [2.62, 9.9, 2.28], [1.41, 1.55, 4.2], [8.72, 7.35, 7.55], [10.26, 4.55, 0.86], [8.34, 7.49, 4.86], [1.29, 0.92, 7.57], [3.06, 6.92, 6.9], [6.45, 1.28, 9.17], [5.71, 0.23, 1.62], [7.41, 7.95, 2.06], [10.13, 3.07, 7.1], [9.21, 7.06, 0.03], [1.74, 4.58, 5.88], [0.95, 7.46, 1.7], [9.16, 5.96, 2.84], [2.87, 9.86, 5.56], [3.76, 6.12, 4.43], [4.39, 3.72, 2.91], [4.89, 8.43, 3.02], [7.12, 9.85, 4.06], [0.84, 4.11, 3.52], [10.3, 9.54, 3.47], [0.05, 9.11, 6.18], [4.27, 1.31, 4.02], [7.4, 2.74, 6.71], [2.14, 2.6, 1.42], [8.91, 1.68, 4.86], [6.45, 6.47, 9.95], [8.15, 0.6, 1.03], [9.84, 2.2, 9.66], [3.01, 0.85, 9.62], [8.99, 4.86, 5.4], [0.72, 0.04, 0.77], [6.22, 6.04, 3.81], [0.81, 6.79, 4.73], [8.76, 0.43, 7.73], [5.15, 3.83, 5.49], [6.82, 2.19, 3.23], [2.17, 3.49, 8.53], [6.01, 3.88, 8.65], [6.26, 0.47, 6.18], [4.19, 8.65, 10.31], [3.87, 1.8, 6.88], [2.54, 6.29, 9.86], [6.81, 5.56, 6.99], [9.75, 2.06, 2.2]], "Si": [[2.04, 6.98, 8.37], [5.01, 7.27, 4.26], [7.72, 6.76, 3.31], [7.93, 2.15, 1.91], [9.08, 3.76, 10.12], [5.49, 7.84, 9.39], [10.03, 6.27, 1.35], [6.17, 3.95, 6.88], [2.77, 0.4, 4.02], [6.7, 0.15, 0.17], [6.15, 2.81, 9.97], [3.29, 9.52, 9.11], [10.17, 5.39, 4.17], [10.13, 8.23, 4.72], [10.1, 1.6, 8.03], [3.43, 4.81, 9.33], [6.35, 9.29, 2.62], [7.22, 1.17, 4.59], [9.49, 6.36, 8.74], [5.19, 2.01, 2.53], [2.23, 0.97, 0.85], [10.14, 1.03, 3.8], [7.18, 1.21, 7.59], [6.98, 9.08, 5.62], [1.87, 3.27, 4.66], [3.75, 8.45, 1.71], [0.92, 9.14, 2.03], [8.9, 3.16, 5.94], [8.83, 9.09, 7.04], [7.61, 7.59, 0.38], [4.94, 4.84, 4.05], [2.64, 1.89, 8.18], [6.91, 5.33, 8.76], [2.51, 6.47, 1.32], [3.64, 3.8, 1.25], [3.94, 2.62, 5.28], [1.08, 4.27, 7.45], [4.59, 7.78, 7.21], [0.69, 3.42, 1.95], [2.37, 6.17, 5.48], [8.19, 6.26, 6.2], [4.38, 0.21, 6.41], [9.72, 1.05, 0.62], [1.54, 9.67, 6.86]]}}, "density": {"method": "It's an input.", "g_per_cm3": 3.02}, "pressure": {"method": "The static pressure at that density, in r²SCAN+rVV10 by our DFT code.", "known_error": "It was within 1.5 GPa of VASP's in 19 films. It depends on the quench, and isn't a prediction of a deposited film's stress.", "gpa": -6.9}, "thermal_conductivity": {"method": "Calculated by the harmonic theory of Allen and Feldman, in r²SCAN+rVV10 without spin, by our plane-wave PAW DFT code. That relaxed the cell's atoms again at its volume, to 0.003 eV/Å, and found its force constants by perturbation theory, at 500 eV and the k-point (¼, ¼, ¼). They were interpolated to 4×4×4 wavevectors, with the long-ranged forces of the Born charges. A mode's diffusivity sums its couplings to the others by the heat flux, and we gave that sum's delta function a Gaussian's standard deviation of 1.8 meV, which is four spacings of the lower half of the modes. The modes have Bose–Einstein statistics, and the structure is frozen at every temperature. Anharmonicity, the long free paths of sound waves, any electrons' heat and a film's interfaces are left out.", "known_error": "It failed its check, and can read far too low. For 17 films of silicon nitride, silicon and carbon at room temperature, it gave a median 0.7 of the measured value, and 0.4 to 1.0 for eight in ten. It told them apart no better than one constant does. Hydrogenated silicon came out at a third of the measured value, and a bulk diamond-like carbon at under a tenth. Three carbon films read 0.8 to 1.5 at room temperature, and 0.4 to 0.9 at 100 K.", "cautions": ["Some of these results are doubtful; see the notes after them."], "at_300_k_w_per_m_k": 1.41, "along_x_y_and_z_at_300_k_w_per_m_k": [1.27, 1.51, 1.46], "by_temperature_w_per_m_k": {"100 K": 0.506, "150 K": 0.828, "200 K": 1.08, "250 K": 1.27, "300 K": 1.41, "400 K": 1.6, "500 K": 1.72, "600 K": 1.79}, "notes_on_the_results": {"cautions": ["In this cell, halving or doubling the Gaussian changes the value at 100 K by 21%."]}}, "dielectric_response": {"method": "Perturbation theory in r²SCAN+rVV10 by our DFT code, on a shifted 2×2×2 mesh, with the ions' part from the harmonic modes at Γ. One soft mode can dominate that part in a cell.", "known_error": "These weren't checked against measurements, and defect levels in a quenched cell's gap can inflate them. In 16 cells the electronic constant was a median 7% above that of a method in VASP, and the static one 11%.", "electronic_dielectric_constant": 5.01, "static_dielectric_constant": 10.6, "mean_born_charges_e": {"N": -2.6, "Si": 3.19}}, "run_times": ["r²SCAN+rVV10 relaxation, perturbation theory with a field and Allen–Feldman sums in our DFT code (98 atoms): 639 s on 16 vCPUs (AMD EPYC)."]}